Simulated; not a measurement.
{"formula": "Bi2Te3", "space_group": "R-3m", "property": "the gap in a hybrid that is tuned to an exact condition in this crystal", "method": {"name": "an optimally tuned hybrid, starting from the crystal as relaxed in r²SCAN+rVV10", "program": "Our DFT code; Quantum ESPRESSO 7.5 and the patched development version 8.0dev_s227 for the tuning; Wannier90 4.0.3", "run_in": "an optimally tuned hybrid", "in_general": "It is a PBE-based variant of Wing et al.'s hybrid (arXiv:2012.03278). Exact exchange has a share 1/ε∞ at long range. At short range it is tuned until removing an electron from a valence Wannier function costs its level's depth. Elements beyond Ni bring spin–orbit coupling. On 16 simple solids' measured cells, ours missed measured gaps by 0.13 eV on average, 0.4 at worst, allowing for omitted zero-point motion. Quantum ESPRESSO gives the energies, Wannier90 the function, pydefect the images' term and our DFT code the bands. Our own scripts find the share and the function's level and spread, and take spin–orbit coupling and off-mesh edges from a simpler hybrid."}, "notes": ["The crystal as relaxed in r²SCAN+rVV10 was calculated, with no atom moved, in a hybrid based on PBE whose share of exact exchange changes smoothly with the distance between electrons, from one value to another, and is half-way at 1.3 Å. That distance, set by a range parameter of 0.2 per bohr, is held fixed. Quantum ESPRESSO and Wannier90 tuned the share, and our DFT code gave the bands.", "The share at short range was tuned on a Wannier function of the topmost isolated valence bands (9 per formula unit), the one whose mean level was highest in a first trial. Its centre is at Te, and its spread is 5.68 Å².", "None of the solids behind this hybrid's stated error has an element beyond Ba, so its error here may be larger."], "caution": "Some of these results are doubtful; see the notes after them.", "structure": {"cell": {"a": 4.393, "c": 31.47}, "sites": [["Bi", "6c", 0, 0, 0.3982], ["Te", "3a", 0, 0, 0], ["Te", "6c", 0, 0, 0.2141]], "relaxed_in": "r²SCAN+rVV10", "starting_structure": "a measured one from the Crystallography Open Database"}, "values": {"band_gap_by_the_optimally_tuned_hybrid_in_eV": null, "excess_of_the_least_direct_gap_over_the_band_gap_by_the_optimally_tuned_hybrid_in_eV": null, "tuned_share_of_exact_exchange_at_short_range_in_%": 19.5, "spread_of_the_Wannier_function_that_it's_tuned_on_in_Å²": 5.68}, "notes_on_the_results": {"notes": ["At long range the share is 4.1%, the inverse of the electronic permittivity, which by perturbation theory in r²SCAN is 24.2, the mean of the principal values 17.9, 27.4 and 27.4. One share is a rough description of screening that differs so much by direction.", "In exact theory, taking an electron out of the highest filled level costs just that level's depth. A solid's bands are too spread out to show whether a hybrid obeys this, so it is asked of the function. In a cell of 35 atoms, with 0.08 eV added for the hole's periodic images, taking the electron out cost 0.02 eV more than the depth at a share of 18%, and 0.03 eV less than the depth at a share of 22%. A straight line through those gives the tuned share, 19.5%. An error of a tenth in the images' term would move that by 0.7 points.", "Band gap in the tuned hybrid, without spin–orbit coupling: 0.74 eV, direct, at Γ.", "The gap with the coupling isn't given. The coupling leaves r²SCAN with a gap of only 0.07 eV, so this calculation can't rule out that it inverts the bands, which this hybrid would misjudge."]}, "run_times": {"this_calculation": ["Our DFT code, r²SCAN DFPT permittivity and Born charges with their ground state (5 atoms, 338 k-points, 4,096-point k-mesh for the field's response in a reduced basis): 35 min on 32 vCPUs (Intel Xeon).", "pydefect, image-charge correction: 2 s on 4 vCPUs (AMD EPYC).", "Our DFT code, PBE-based global hybrid single point (5 atoms, 100 k-points): 62 s on 16 vCPUs (Intel Xeon).", "Our DFT code, PBE-based global hybrid single point with band energies (5 atoms, 100 k-points, bands at 6 k-points): 51 s on 16 vCPUs (AMD EPYC).", "Our DFT code, range-separated hybrid single point (5 atoms, 100 k-points): 17 s on 16 vCPUs (Intel Xeon).", "Our DFT code, r²SCAN+SOC single point with band energies (5 atoms, 100 k-points, with a search for the band edges over many further k-points): 3.2 min on 16 vCPUs (Intel Xeon)."]}}